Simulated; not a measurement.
{"case": "C in place of Si at the interface of NiSi(100) on Si(111)", "method": "The results below are calculated by density functional theory, and not measured. Each follows the name of its functional. The learned potential PET-MAD relaxed 254 starting structures. From its lowest and undistorted sites, r²SCAN in our DFT code (PAW, 500 eV, Gaussian smearing of 0.1 eV) relaxed 22 to 0.02 eV/Å on a shifted 3×2 k-mesh, and gave the listed sites' values on 6×4. The slab has a dipole correction. Its two ends are held, at the distance that PET-MAD's relaxation or else the clean cell gave, unless r²SCAN's stress across it was over 0.3 GPa and so reset that. HSE06, also in our DFT code, ran on the whole cell at r²SCAN's structures. Its value is its difference from r²SCAN on 3×2, added to r²SCAN's. Taking that on 2×1 instead moves the energies and shifts that are given by up to 0.09 eV. For 5 of HSE06's sites our DFT code warned that a state with a gap or unpaired electrons might lie lower, which wasn't pursued. Band edges are the bulk crystal's in the same functional, placed in the cell by the potential at its atoms. For the lower density, only each region's lowest site, and any undistorted rival of a distorted one, were relaxed again by r²SCAN in a wider cell, with spin where they had it and values on 3×3. The meshes leave a change of under about 0.03 eV between the densities unresolved. A site has spin only where a moment is given. Nothing has spin–orbit coupling.", "check_against_measurements": "This method failed its check against measurements: r²SCAN missed 14 segregation and partition energies at silicides and germanides by 0.46 eV (root mean square), against 0.28 eV for guessing zero, though nearly all of those rest on one study each and about half weren't at equilibrium. Its shifts at the lowest site missed 22 measured changes in the effective barrier, mostly at unknown densities of dopant, by 0.26 eV, against 0.29 eV for guessing no change, and had the right sign for only 11 of the 15 that were 0.1 eV or more. No measurement tested the segregation energy from the semiconductor's interior, which site is lowest, the barriers themselves, or any value in HSE06 or at the lower density.", "numerical_checks": "In 24 cases at contacts, r²SCAN single points in VASP came within 0.08 eV of our DFT code's for one segregation energy each and any shift, and a finer k-mesh moved those by up to 0.04 eV. A longer search found no lower site for that energy but for a form of Se in Si that only a dense sheet can take. A slab thinner by a fifth moved four dopants' energies at one contact by up to 0.07 eV from the semiconductor's interior and 0.13 eV from the metal's.", "limits": "This is one ordered interface at 0 K, with one dopant atom in each cell. It has no steps, dislocations, vacancies, clusters or second phases, which can dominate a real sample, and nothing tests whether so much of the dopant would dissolve.", "interface": "Calculated figures here are r²SCAN's, unless another method is named. NiSi (MnP type, space group Pnma, with a = 5.11, b = 3.35 and c = 5.57 Å before straining) is laid with its (100) face on Si(111), and its [0 0 1] direction along the semiconductor's [1 −1 0]. The semiconductor has r²SCAN's own lattice, and the contact is strained to fit it, by +3.7% along that direction and −0.4% across it. That leaves it under a mean tension of 3.4 GPa, which a relaxed film lacks. That stress lowers a dopant's energy inside the contact by about 0.11 eV for each 5 Å³ that it adds, and does the opposite for one that shrinks the crystal. This orientation was picked because it fits a small cell, and needn't be the one in which a real film grows. The Si ends in a plane of 4 Si (a whole one has 6). The next plane has 6 Ni, and the one over it 4 Si. The bonds from the semiconductor to the contact, up to 1.2 times the sum of the covalent radii, are 22 Si–Ni of 2.15 to 2.81 Å and 8 Si–Si of 2.48 to 2.66 Å. The slab has 29 Å of the semiconductor under 15 Å of the contact. The contact's far face is held on the strained crystal's sites, and is bare. Hydrogen closes every bond of the semiconductor's far face. The learned potential PET-MAD searched over where each crystal ends and how the two lie, with single atoms of Ni and Si added or removed, and r²SCAN relaxed 10 of its lowest structures. The lowest of those was taken. Short anneals with that potential then found no lower arrangement of the same atoms. The search may have missed a lower structure, and kept only abrupt ones, so any mixing or further reaction of the two crystals is left out. The structure wasn't compared with a measured one.", "definitions": "The segregation energy is that of the cell with C on the lowest site found at the interface, less that with it on the lowest found in one side's interior, both in place of Si. It is negative where the dopant prefers the interface, which reaches from about 3.6 Å under the boundary to 3.5 Å over it. The boundary is the height at which Si, below, meets NiSi. The energies in sites count from that lowest site at the interface. Every cell is neutral and has one dopant, so in an interior too the dopants form a sheet. Its carriers can pass to the other side, 1 to 2 nm away, so that reference isn't a bulk crystal's at a set Fermi level. The shift is the doped cell's barrier for electrons less the clean cell's, from the electrostatic potential at the deep atoms of each side, so that it includes any band bending in the first 1 to 2 nm. The barrier for holes changes by as much the other way. A barrier lies between the Fermi level and a band edge of bulk Si, and is negative where the Fermi level is in that band. C was also tried in place of Ni or as an interstitial, with DFT only where the potential put that near the lowest. Sites that replace different atoms are compared at the chemical potentials that the crystals Si and NiSi set.", "warnings": ["In r²SCAN the fit leaves NiSi under a mean tension of 3.4 GPa, which can move a misfitting dopant's energy there by tenths of an eV from a relaxed film's.", "Some of these results are doubtful; see the notes after them."], "dopant_density_in_1e14_per_cm2": 1.3, "segregation_energy_eV": {"from the interior of Si": {"r2SCAN": -0.33, "HSE06": -0.29}, "from the interior of NiSi": {"r2SCAN": -2.27, "HSE06": -2.61}}, "electron_barrier_shift_eV": {"r2SCAN": 0.09, "HSE06": 0.09}, "lowest_site_at_the_interface": {"relaxed_in": "r2SCAN", "place": "the second atomic layer of Si", "sort": "in place of Si", "height_over_the_boundary_A": -1.4, "neighbours": "3 Si at 1.86 to 1.90 Å and 1 Ni at 1.99 Å", "replaces_atom": 112, "moved_off_that_site_A": 1.1}, "partition_energy_eV": {"inside NiSi less inside Si": {"r2SCAN": 1.94, "HSE06": 2.32}}, "barriers_eV": {"r2SCAN": {"clean": {"for electrons": 0.28, "for holes": 0.49}, "doped": {"for electrons": 0.37, "for holes": 0.4}}, "HSE06": {"clean": {"for electrons": 0.46, "for holes": 0.69}, "doped": {"for electrons": 0.55, "for holes": 0.6}}}, "at_a_lower_density_in_r2SCAN": {"dopant_density_in_1e14_per_cm2": 0.65, "segregation_energy_eV": {"from the interior of Si": -0.29, "from the interior of NiSi": -2.26}, "electron_barrier_shift_eV": 0.06, "neighbours_at_the_interface": "3 Si at 1.87 to 1.90 Å and 1 Ni at 2.00 Å"}, "over_all_sorts_of_site_in_r2SCAN": {"lowest_sort": {"at the interface": "as an interstitial", "inside Si": "in place of Si", "inside NiSi": "in place of Ni"}, "segregation_energy_eV": {"from the interior of Si": -0.57, "from the interior of NiSi": -1.35}, "electron_barrier_shift_eV": 0.06}, "sites": [{"relaxed_in": "r2SCAN", "place": "the interior of Si", "sort": "in place of Si", "height_over_the_boundary_A": -15.9, "neighbours": "4 Si at 2.00 to 2.03 Å", "replaces_atom": 51, "counts_as_the_interface": false, "energy_eV": {"r2SCAN": 0.33, "HSE06": 0.29}}, {"relaxed_in": "r2SCAN", "place": "the sixth atomic layer of Si", "sort": "in place of Si", "height_over_the_boundary_A": -7.3, "neighbours": "4 Si at 2.00 to 2.02 Å", "replaces_atom": 56, "counts_as_the_interface": false, "energy_eV": {"r2SCAN": 0.26}}, {"relaxed_in": "r2SCAN", "place": "the third atomic layer of Si", "sort": "in place of Si", "height_over_the_boundary_A": -3.5, "neighbours": "4 Si at 1.95 to 2.04 Å", "replaces_atom": 111, "counts_as_the_interface": true, "energy_eV": {"r2SCAN": 0.17, "HSE06": 0.14}, "electron_barrier_shift_eV": {"r2SCAN": 0.03, "HSE06": 0.03}}, {"relaxed_in": "r2SCAN", "place": "the second atomic layer of Si", "sort": "in place of Si", "height_over_the_boundary_A": -1.4, "neighbours": "3 Si at 1.82 to 1.84 Å", "replaces_atom": 105, "moved_off_that_site_A": 1.1, "counts_as_the_interface": true, "energy_eV": {"r2SCAN": 0.2}, "electron_barrier_shift_eV": {"r2SCAN": 0.19}}, {"relaxed_in": "r2SCAN", "place": "the second atomic layer of Si", "sort": "in place of Si", "height_over_the_boundary_A": -1.4, "neighbours": "3 Si at 1.86 to 1.90 Å and 1 Ni at 1.99 Å", "replaces_atom": 112, "moved_off_that_site_A": 1.1, "counts_as_the_interface": true, "energy_eV": {"r2SCAN": 0.0, "HSE06": 0.0}, "electron_barrier_shift_eV": {"r2SCAN": 0.09, "HSE06": 0.09}}, {"relaxed_in": "r2SCAN", "place": "the first atomic layer of Si", "sort": "in place of Si", "height_over_the_boundary_A": -0.1, "neighbours": "3 Si at 1.89 to 1.95 Å and 2 Ni at 2.04 to 2.07 Å", "replaces_atom": 113, "moved_off_that_site_A": 0.6, "counts_as_the_interface": true, "energy_eV": {"r2SCAN": 0.16}, "electron_barrier_shift_eV": {"r2SCAN": 0.03}}, {"relaxed_in": "r2SCAN", "place": "the interface", "sort": "as an interstitial", "height_over_the_boundary_A": 1.3, "neighbours": "4 Si at 1.89 to 2.05 Å and 1 Ni at 1.97 Å", "counts_as_the_interface": true, "energy_eV": {"r2SCAN": -0.24, "HSE06": -0.36}, "electron_barrier_shift_eV": {"r2SCAN": 0.06, "HSE06": 0.07}}, {"relaxed_in": "r2SCAN", "place": "the interior of NiSi", "sort": "in place of Ni", "height_over_the_boundary_A": 8.7, "neighbours": "4 Si at 1.91 to 2.08 Å and 1 Ni at 1.99 Å", "replaces_atom": 163, "moved_off_that_site_A": 0.9, "largest_move_of_another_atom_A": 0.6, "counts_as_the_interface": false, "energy_eV": {"r2SCAN": 1.11}}, {"relaxed_in": "r2SCAN", "place": "the interior of NiSi", "sort": "in place of Si", "height_over_the_boundary_A": 9.4, "neighbours": "5 Ni at 1.95 to 2.04 Å", "replaces_atom": 169, "moved_off_that_site_A": 0.4, "counts_as_the_interface": false, "energy_eV": {"r2SCAN": 2.27, "HSE06": 2.61}}], "change_in_an_electrons_potential_energy": {"about": "In r²SCAN, with the dopant on that lowest site: the median over the other atoms in slices of 4 Å, against the deep atoms of Si.", "height_over_the_boundary_A": [-29, -26, -23, -19, -14, -10, -6, -2, 2, 6, 10, 14], "eV": [0.0, 0.0, 0.0, 0.0, 0.0, 0.01, 0.02, 0.01, -0.07, -0.09, -0.09, -0.09]}, "structures": {"about": "Cartesian positions in Å, both relaxed in r²SCAN. The doped one has the lowest site at the interface, and began from PET-MAD's relaxed structure. Atoms count from 1.", "cell": [[0.0, 6.6678, 0.0], [-11.5489, 0.0, 0.0], [0.0, 0.0, 59.4635]], "boundary_z": 37.25, "held_atoms": [1, 2, 8, 9, 15, 16, 22, 23, 29, 30, 36, 37, 43, 44, 45, 46, 47, 48, 172, 176, 177, 178, 188, 192, 193, 194, 204, 208, 209, 210, 220, 224, 225, 226], "clean": ["Si -1.926 3.336 7.995", "Si -0.001 4.447 8.755", "Si 0.000 4.446 11.110", "Si -9.624 5.557 11.896", "Si -9.624 5.556 14.252", "Si -7.699 -0.001 15.038", "Si -7.698 -0.002 17.395", "Si -3.851 0.001 7.995", "Si -1.926 1.113 8.755", "Si -1.925 1.112 11.109", "Si 0.000 2.223 11.896", "Si 0.001 2.222 14.252", "Si -9.623 3.333 15.038", "Si -9.623 3.333 17.395", "Si -9.625 3.336 7.995", "Si -7.700 4.447 8.755", "Si -7.699 4.446 11.110", "Si -5.774 5.557 11.896", "Si -5.774 5.556 14.252", "Si -3.849 -0.001 15.038", "Si -3.848 -0.001 17.395", "Si -0.001 0.001 7.995", "Si -9.625 1.113 8.754", "Si -9.624 1.112 11.109", "Si -7.699 2.223 11.896", "Si -7.699 2.222 14.253", "Si -5.774 3.333 15.038", "Si -5.773 3.333 17.395", "Si -5.776 3.336 7.995", "Si -3.851 4.446 8.755", "Si -3.850 4.446 11.110", "Si -1.925 5.557 11.896", "Si -1.924 5.556 14.253", "Si 0.001 -0.001 15.039", "Si 0.001 -0.001 17.396", "Si -7.700 0.001 7.995", "Si -5.776 1.113 8.754", "Si -5.775 1.112 11.109", "Si -3.850 2.223 11.896", "Si -3.849 2.222 14.252", "Si -1.924 3.333 15.038", "Si -1.923 3.332 17.395", "H -1.925 3.336 6.500", "H -3.851 0.001 6.500", "H -9.625 3.336 6.500", "H -0.001 0.001 6.500", "H -5.775 3.336 6.500", "H -7.700 0.001 6.500", "Si -5.773 1.109 18.181", "Si -5.772 1.109 20.538", "Si -3.848 2.220 21.323", "Si -3.848 2.220 23.680", "Si -1.922 3.327 24.465", "Si -1.921 3.324 26.821", "Si 0.000 4.438 27.602", "Si -0.004 4.434 29.955", "Si -9.640 5.555 30.729", "Si -7.698 4.443 18.182", "Si -7.697 4.443 20.540", "Si -5.771 5.554 21.324", "Si -5.770 5.553 23.682", "Si -3.845 -0.002 24.468", "Si -3.843 -0.001 26.825", "Si -1.919 1.106 27.626", "Si -1.918 1.105 29.992", "Si -11.525 2.216 30.754", "Si -1.923 1.110 18.182", "Si -1.922 1.109 20.540", "Si 0.003 2.220 21.324", "Si 0.005 2.219 23.682", "Si -9.619 3.332 24.468", "Si -9.617 3.333 26.825", "Si -7.693 4.440 27.626", "Si -7.692 4.438 29.992", "Si -5.751 5.550 30.754", "Si -3.848 4.444 18.181", "Si -3.847 4.443 20.538", "Si -1.922 5.553 21.325", "Si -1.921 5.552 23.683", "Si 0.003 -0.003 24.470", "Si 0.004 -0.003 26.828", "Si -9.615 1.109 27.602", "Si -9.611 1.109 29.956", "Si -7.690 2.209 30.774", "Si -9.622 1.110 18.181", "Si -9.621 1.109 20.538", "Si -7.697 2.220 21.325", "Si -7.696 2.219 23.683", "Si -5.772 3.331 24.470", "Si -5.771 3.331 26.828", "Si -3.840 4.443 27.602", "Si -3.836 4.443 29.956", "Si -1.916 5.542 30.774", "Si 0.001 4.443 18.181", "Si 0.002 4.443 20.538", "Si -9.623 5.554 21.323", "Si -9.622 5.554 23.680", "Si -7.696 6.661 24.465", "Si -7.695 6.658 26.821", "Si -5.774 1.105 27.602", "Si -5.779 1.100 29.955", "Si -3.865 2.221 30.729", "Si -5.723 5.563 33.114", "Si -3.809 0.041 33.926", "Si -3.752 0.102 36.298", "Si -1.905 5.570 33.146", "Si -11.536 0.029 33.949", "Si -0.270 6.629 36.321", "Si -9.557 1.092 36.722", "Si -3.871 2.226 33.078", "Si -1.921 3.293 33.814", "Si -2.035 2.797 36.078", "Si -0.111 4.288 36.748", "Ni -4.299 2.377 37.747", "Ni -4.572 5.535 40.180", "Ni -4.883 6.060 42.744", "Ni -4.939 2.685 40.264", "Si -5.640 4.165 38.643", "Si -2.778 2.322 39.476", "Si -3.789 4.122 41.840", "Si -6.638 5.790 41.185", "Ni -4.554 2.147 42.814", "Ni -7.732 4.339 37.552", "Ni -7.701 0.414 38.001", "Ni -7.431 3.785 40.186", "Ni -7.772 4.379 42.744", "Ni -7.734 1.077 40.351", "Si -8.592 2.424 38.637", "Si -5.672 0.736 39.204", "Si -6.658 2.459 41.898", "Si -9.557 4.107 41.176", "Ni -7.460 0.475 42.821", "Si -11.497 2.229 33.114", "Si -9.583 3.375 33.926", "Si -9.526 3.436 36.298", "Si -7.679 2.236 33.146", "Si -5.762 3.363 33.949", "Si -6.045 3.295 36.321", "Si -3.783 4.426 36.722", "Si -9.645 5.560 33.078", "Si -7.696 6.626 33.814", "Si -7.810 6.131 36.078", "Si -5.885 0.954 36.748", "Ni -10.074 5.711 37.747", "Ni -10.347 2.201 40.180", "Ni -10.658 2.727 42.744", "Ni -10.714 6.019 40.264", "Si -11.414 0.832 38.643", "Si -8.553 5.656 39.475", "Si -9.564 0.789 41.840", "Si -0.864 2.457 41.185", "Ni -10.329 5.480 42.814", "Ni -1.957 1.005 37.552", "Ni -1.926 3.748 38.001", "Ni -1.656 0.451 40.186", "Ni -1.997 1.046 42.744", "Ni -1.960 4.411 40.351", "Si -2.818 5.757 38.637", "Si -11.446 4.070 39.204", "Si -0.883 5.793 41.898", "Si -3.782 0.774 41.176", "Ni -1.685 3.809 42.821", "Ni -7.444 3.816 45.297", "Ni -7.772 4.391 47.810", "Ni -7.776 1.056 45.346", "Si -8.560 2.419 43.704", "Si -5.678 0.750 44.392", "Si -6.656 2.450 46.931", "Si -9.545 4.122 46.233", "Ni -7.448 0.480 47.877", "Ni -7.434 3.799 50.319", "Ni -7.769 4.382 52.898", "Ni -7.778 1.063 50.393", "Si -8.561 2.415 48.752", "Si -5.670 0.744 49.481", "Si -6.653 2.451 52.013", "Si -9.540 4.118 51.316", "Ni -7.439 0.478 52.964", "Ni -4.559 5.482 45.276", "Ni -4.886 6.061 47.808", "Ni -4.886 2.722 45.352", "Si -5.673 4.082 43.699", "Si -2.786 2.410 44.392", "Si -3.771 4.124 46.928", "Si -6.659 5.791 46.233", "Ni -4.556 2.151 47.876", "Ni -4.547 5.467 50.323", "Ni -4.881 6.049 52.898", "Ni -4.890 2.730 50.392", "Si -5.669 4.084 48.750", "Si -2.783 2.410 49.483", "Si -3.766 4.118 52.013", "Si -6.653 5.785 51.316", "Ni -4.552 2.145 52.964", "Ni -10.333 2.148 45.276", "Ni -10.661 2.727 47.808", "Ni -10.661 6.056 45.352", "Si -11.448 0.748 43.699", "Si -8.561 5.744 44.392", "Si -9.546 0.790 46.928", "Si -0.884 2.457 46.233", "Ni -10.331 5.485 47.876", "Ni -10.322 2.133 50.323", "Ni -10.656 2.715 52.898", "Ni -10.665 6.064 50.392", "Si -11.443 0.750 48.750", "Si -8.557 5.744 49.483", "Si -9.540 0.784 52.013", "Si -0.879 2.451 51.316", "Ni -10.326 5.479 52.964", "Ni -1.670 0.482 45.297", "Ni -1.997 1.058 47.810", "Ni -2.001 4.390 45.346", "Si -2.786 5.753 43.704", "Si -11.452 4.084 44.392", "Si -0.882 5.784 46.931", "Si -3.770 0.788 46.233", "Ni -1.674 3.814 47.878", "Ni -1.659 0.465 50.319", "Ni -1.994 1.048 52.898", "Ni -2.004 4.397 50.393", "Si -2.786 5.749 48.752", "Si -11.445 4.078 49.481", "Si -0.879 5.785 52.013", "Si -3.766 0.784 51.316", "Ni -1.665 3.812 52.964"], "doped": ["Si -1.926 3.336 8.053", "Si -0.001 4.447 8.813", "Si 0.010 4.464 11.169", "Si -9.612 5.577 11.956", "Si -9.603 5.590 14.314", "Si -7.677 0.035 15.100", "Si -7.668 0.048 17.458", "Si -3.851 0.001 8.053", "Si -1.926 1.113 8.812", "Si -1.915 1.130 11.168", "Si 0.012 2.243 11.956", "Si 0.021 2.257 14.314", "Si -9.602 3.369 15.101", "Si -9.592 3.383 17.460", "Si -9.625 3.336 8.053", "Si -7.700 4.447 8.813", "Si -7.689 4.464 11.169", "Si -5.763 5.577 11.956", "Si -5.754 5.590 14.314", "Si -3.828 0.035 15.101", "Si -3.818 0.049 17.459", "Si -0.001 0.001 8.053", "Si -9.625 1.113 8.812", "Si -9.614 1.130 11.168", "Si -7.688 2.243 11.956", "Si -7.679 2.256 14.314", "Si -5.753 3.369 15.101", "Si -5.743 3.383 17.460", "Si -5.775 3.336 8.053", "Si -3.851 4.446 8.813", "Si -3.839 4.464 11.169", "Si -1.913 5.577 11.956", "Si -1.904 5.590 14.314", "Si 0.022 0.035 15.101", "Si 0.031 0.049 17.459", "Si -7.700 0.001 8.053", "Si -5.776 1.113 8.812", "Si -5.764 1.130 11.168", "Si -3.838 2.243 11.956", "Si -3.829 2.257 14.314", "Si -1.903 3.370 15.101", "Si -1.893 3.384 17.460", "H -1.925 3.336 6.558", "H -3.851 0.001 6.558", "H -9.625 3.336 6.558", "H -0.001 0.001 6.558", "H -5.775 3.336 6.558", "H -7.700 0.001 6.558", "Si -5.742 1.161 18.245", "Si -5.733 1.175 20.603", "Si -3.808 2.288 21.389", "Si -3.799 2.301 23.746", "Si -1.871 3.412 24.525", "Si -1.863 3.423 26.879", "Si 0.059 4.534 27.665", "Si 0.058 4.542 30.017", "Si -9.579 5.664 30.791", "Si -7.667 4.496 18.248", "Si -7.657 4.510 20.608", "Si -5.732 5.623 21.395", "Si -5.722 5.637 23.755", "Si -3.794 0.082 24.539", "Si -3.782 0.096 26.898", "Si -1.861 1.213 27.694", "Si -1.854 1.231 30.059", "Si -11.482 2.342 30.862", "Si -1.892 1.162 18.245", "Si -1.883 1.176 20.604", "Si 0.044 2.288 21.389", "Si 0.055 2.301 23.747", "Si -9.569 3.415 24.534", "Si -9.559 3.429 26.891", "Si -7.635 4.540 27.690", "Si -7.627 4.552 30.052", "Si -5.677 5.660 30.803", "Si -3.817 4.496 18.247", "Si -3.808 4.510 20.606", "Si -1.881 5.623 21.391", "Si -1.872 5.637 23.749", "Si 0.052 0.083 24.541", "Si 0.060 0.096 26.901", "Si -9.564 1.212 27.687", "Si -9.563 1.228 30.046", "Si -7.620 2.319 30.823", "Si -9.591 1.162 18.245", "Si -9.581 1.175 20.603", "Si -7.656 2.287 21.392", "Si -7.646 2.300 23.750", "Si -5.722 3.415 24.537", "Si -5.712 3.428 26.895", "Si -3.780 4.537 27.668", "Si -3.764 4.548 30.021", "Si -1.848 5.667 30.811", "Si 0.033 4.496 18.247", "Si 0.043 4.510 20.606", "Si -9.580 5.624 21.395", "Si -9.571 5.638 23.755", "Si -7.644 6.750 24.548", "Si -7.634 6.765 26.911", "Si -5.701 1.211 27.692", "Si -5.681 1.226 30.053", "Si -3.765 2.352 30.873", "Si -5.634 5.675 33.153", "Si -3.721 0.147 33.981", "Si -3.688 0.152 36.349", "Si -1.831 5.679 33.163", "Si -11.487 0.145 34.004", "Si -0.268 6.798 36.381", "Si -9.530 1.097 36.684", "Si -3.732 2.378 33.254", "Si -1.810 3.495 34.101", "C -1.803 3.911 35.919", "Si -0.129 4.376 36.659", "Ni -4.278 2.532 37.745", "Ni -4.567 5.499 40.153", "Ni -4.898 6.039 42.734", "Ni -4.931 2.672 40.271", "Si -5.717 4.152 38.703", "Si -2.767 2.262 39.434", "Si -3.795 4.103 41.843", "Si -6.654 5.770 41.172", "Ni -4.571 2.125 42.815", "Ni -7.743 4.389 37.548", "Ni -7.689 0.445 38.010", "Ni -7.481 3.766 40.188", "Ni -7.779 4.372 42.746", "Ni -7.750 1.065 40.352", "Si -8.611 2.440 38.596", "Si -5.674 0.723 39.221", "Si -6.671 2.450 41.893", "Si -9.574 4.108 41.189", "Ni -7.463 0.462 42.819", "Si -11.464 2.367 33.237", "Si -9.500 3.464 33.947", "Si -9.534 3.464 36.300", "Si -7.594 2.339 33.182", "Si -5.690 3.475 33.993", "Si -5.975 3.342 36.344", "Si -3.523 4.412 36.565", "Si -9.586 5.671 33.139", "Si -7.614 6.726 33.828", "Si -7.744 6.190 36.076", "Si -5.828 0.997 36.788", "Ni -10.185 5.748 37.804", "Ni -10.333 2.204 40.174", "Ni -10.674 2.710 42.742", "Ni -10.733 5.996 40.280", "Si -11.502 0.858 38.729", "Si -8.582 5.665 39.457", "Si -9.572 0.776 41.843", "Si -0.873 2.394 41.184", "Ni -10.342 5.466 42.820", "Ni -1.980 0.922 37.704", "Ni -1.871 3.593 37.881", "Ni -1.714 0.376 40.247", "Ni -2.012 1.008 42.751", "Ni -1.972 4.330 40.305", "Si -2.796 5.674 38.618", "Si -11.474 4.035 39.169", "Si -0.900 5.736 41.905", "Si -3.808 0.759 41.178", "Ni -1.696 3.766 42.812", "Ni -7.452 3.806 45.297", "Ni -7.777 4.384 47.810", "Ni -7.782 1.044 45.348", "Si -8.571 2.407 43.703", "Si -5.684 0.730 44.391", "Si -6.664 2.441 46.932", "Si -9.552 4.110 46.233", "Ni -7.453 0.474 47.878", "Ni -7.436 3.796 50.319", "Ni -7.768 4.382 52.898", "Ni -7.780 1.060 50.391", "Si -8.564 2.409 48.751", "Si -5.673 0.738 49.482", "Si -6.653 2.451 52.013", "Si -9.540 4.118 51.316", "Ni -7.439 0.478 52.964", "Ni -4.572 5.461 45.286", "Ni -4.888 6.050 47.810", "Ni -4.893 2.704 45.354", "Si -5.680 4.064 43.699", "Si -2.798 2.384 44.391", "Si -3.779 4.108 46.934", "Si -6.666 5.780 46.237", "Ni -4.564 2.139 47.875", "Ni -4.548 5.463 50.319", "Ni -4.881 6.049 52.898", "Ni -4.893 2.726 50.390", "Si -5.675 4.076 48.751", "Si -2.786 2.402 49.483", "Si -3.766 4.118 52.013", "Si -6.653 5.785 51.316", "Ni -4.552 2.145 52.964", "Ni -10.343 2.133 45.279", "Ni -10.666 2.715 47.805", "Ni -10.666 6.042 45.356", "Si -11.456 0.730 43.700", "Si -8.568 5.735 44.391", "Si -9.552 0.778 46.930", "Si -0.893 2.440 46.232", "Ni -10.339 5.474 47.875", "Ni -10.323 2.130 50.319", "Ni -10.656 2.715 52.898", "Ni -10.667 6.059 50.389", "Si -11.449 0.741 48.749", "Si -8.561 5.740 49.481", "Si -9.540 0.784 52.013", "Si -0.879 2.451 51.316", "Ni -10.326 5.479 52.964", "Ni -1.679 0.459 45.291", "Ni -2.003 1.045 47.807", "Ni -2.014 4.365 45.357", "Si -2.803 5.713 43.709", "Si -11.467 4.068 44.392", "Si -0.891 5.768 46.930", "Si -3.780 0.771 46.233", "Ni -1.681 3.800 47.879", "Ni -1.660 0.462 50.318", "Ni -1.994 1.048 52.898", "Ni -2.005 4.392 50.391", "Si -2.788 5.741 48.753", "Si -11.447 4.071 49.480", "Si -0.879 5.785 52.013", "Si -3.766 0.784 51.316", "Ni -1.665 3.812 52.964"]}, "notes_on_the_results": {"warnings": ["At the interface r²SCAN puts C 0.24 eV lower as an interstitial, so the main values aren't those of its lowest site.", "Inside NiSi, r²SCAN puts C 1.16 eV lower in place of Ni, so the main value from there isn't counted from its lowest site."]}, "run_times": ["r²SCAN relaxation in our DFT code, 26 runs (226 to 227 atoms): 304 to 717 s each on 16 vCPUs (AMD EPYC).", "search of the dopant's sites with the learned potential PET-MAD (226 atoms): 1,233 s on 16 vCPUs (AMD EPYC).", "r²SCAN single point in our DFT code, 27 runs (2 to 227 atoms): 3 to 909 s each on 16 vCPUs (AMD EPYC, Intel Xeon).", "HSE06 single point in our DFT code, 6 runs (226 to 227 atoms): 419 to 485 s each on 32 vCPUs (AMD EPYC).", "HSE06 single point in our DFT code, 7 runs (2 to 227 atoms): 7 to 425 s each on 16 vCPUs (AMD EPYC).", "r²SCAN relaxation in our DFT code, 5 runs (452 atoms): 659 to 939 s each on 32 vCPUs (AMD EPYC).", "r²SCAN single point in our DFT code, 5 runs (452 atoms): 353 to 865 s each on 32 vCPUs (AMD EPYC).", "r²SCAN band edges of a bulk crystal in our DFT code, 2 runs (2 atoms): 5 s each on 16 vCPUs (AMD EPYC).", "HSE06 band edges of a bulk crystal in our DFT code (2 atoms): 7 s on 16 vCPUs (AMD EPYC)."]}